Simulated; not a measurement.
{"formula": "Ti2Zn", "space_group": "Cmcm", "property": "Bader charges", "method": {"name": "r²SCAN, with Bader's analysis of the density", "program": "our DFT code", "known_error": "In our tests on over 100 crystals, our DFT code's and VASP's mean charges of an element differed by 0.01 e in the median, and by about 0.3 e at most, in perchlorates, where our DFT code's match a calculation with all the electrons."}, "notes": ["Sites are numbered by element in the order of the structure's list, and are given only where an element's atoms differ by 0.05 e or more.", "A Bader charge is not an oxidation state: in a salt it's usually smaller, and in an alloy it also counts how the atoms share the space.", "Our own script averages the atoms' charges, and gives any maximum of the density on a bond between two like atoms of a non-metal or metalloid to those atoms.", "Electrons between the atoms, as in an electride, count as an atom's unless the density has a maximum there.", "The remaining notes are on the crystal's structure and ground state.", "r²SCAN can give a metal moments that are too large, or that the real one lacks, and can choose the wrong order."], "caution": "The crystal's structure or ground state is in some doubt; see the notes after the results.", "structure": {"cell": {"a": 3.245, "b": 13.608, "c": 4.371}, "sites": [["Ti", "4c", 0, 0.0818, 0.25], ["Ti", "4c", 0, 0.7577, 0.25], ["Zn", "4c", 0, 0.4163, 0.25]], "relaxed_in": "r²SCAN", "starting_structure": "a calculated one from the Open Quantum Materials Database"}, "values": {"mean_charges_e": {"Ti": 0.65, "Zn": -1.29}, "charges_of_unlike_sites_e": {"Ti1": 0.79, "Ti2": 0.51}, "mean_basin_volumes_Å3": {"Ti": 14.1, "Zn": 20.1}}, "ground_state": {"method": "r²SCAN", "program": "our DFT code", "energy_above_hull_meV_per_atom": 50, "magnetic_order": "ferromagnetic"}, "notes_on_the_results": {"notes": ["The remaining notes are on the crystal's structure and ground state.", "The crystal lies 50 meV per atom above another structure of this formula, one from the Materials Project in space group I4/mmm."]}, "run_times": {"this_property": ["Our DFT code, r²SCAN single point with Bader charges (6 atoms, 960 k-points, spin-polarised): 1.8 min on 4 vCPUs (Intel Xeon)."]}}